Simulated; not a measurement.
{"formula": "AgAlS2", "space_group": "P3m1", "property": "dielectric response", "method": {"name": "r²SCAN perturbation theory, at 0 K", "program": "dft", "known_error": "In our tests against measurements, in r²SCAN, electronic permittivities over 5, in transition metals' compounds, were typically 16% too high (12 crystals), and static ones from 20 to 40 were 16% off (20, mostly measured at room temperature)."}, "notes": ["The indices and the reflectance, at normal incidence, hold well below the gap and above the vibrations, and the polarisability is by Clausius and Mossotti's relation. A single permittivity is a mean over directions, and the single index and the reflectance follow from the mean electronic permittivity. The principal indices are listed lowest first, and the birefringence is their spread.", "Tensors have x along a and y in the plane of a and b, and a Born tensor is that of the atom at its site's listed position, with a row for each direction of the field. An element's sites are numbered in the structure's order.", "The listed frequencies are harmonic, at Γ and transverse, with each degenerate set given once. Stability away from Γ wasn't calculated.", "The static permittivity is for a cell that keeps its shape, so it leaves out any part from a piezoelectric strain.", "The remaining notes are on the crystal's structure and ground state.", "The measured crystal that matches it was made under high pressure, and may be only metastable at normal pressure.", "A real form can lie above another if it is made at high pressure or temperature. DFT can also misrank two forms, as r²SCAN puts rutile above anatase, and hcp Co above bcc.", "r²SCAN puts Cu's and Ag's filled d levels too high, so such a compound's gap is typically 0.6 to 1.1 eV too narrow, and can close."], "structure": {"cell": {"a": 3.518, "c": 6.852}, "sites": [["Ag", "1a", 0, 0, 0], ["Al", "1b", "1/3", "2/3", 0.4651], ["S", "1a", 0, 0, 0.6461], ["S", "1c", "2/3", "1/3", 0.2613]], "relaxed_in": "r²SCAN", "starting_structure": "a measured one from the Crystallography Open Database"}, "values": {"static_permittivity": 25.1, "electronic_permittivity": 6.81, "ionic_permittivity": 18.3, "refractive_index": 2.61, "principal_refractive_indices": [2.543, 2.543, 2.737], "birefringence": 0.193, "reflectance_below_the_gap": 0.199, "electronic_polarisability_Å3_per_formula_unit": 11.6, "static_permittivity_tensor": [[32.8, 0, 0], [0, 32.8, 0], [0, 0, 9.81]], "electronic_permittivity_tensor": [[6.47, 0, 0], [0, 6.47, 0], [0, 0, 7.49]], "born_charges_e": [{"site": "Ag", "mean": 1.13, "tensor": [[1.04, 0, 0], [0, 1.04, 0], [0, 0, 1.33]]}, {"site": "Al", "mean": 3.2, "tensor": [[3.58, 0, 0], [0, 3.58, 0], [0, 0, 2.45]]}, {"site": "S1", "mean": -1.91, "tensor": [[-2.01, 0, 0], [0, -2.01, 0], [0, 0, -1.69]]}, {"site": "S2", "mean": -2.43, "tensor": [[-2.6, 0, 0], [0, -2.6, 0], [0, 0, -2.09]]}], "infrared_active_frequencies_cm-1": [34, 177, 199, 318, 350, 445], "permittivity_that_each_adds": [12.7, 2.01, 0.25, 2.86, 0.12, 0.4], "other_optical_frequencies_cm-1": [], "highest_polar_longitudinal_frequency_cm-1": 482}, "measured": ["Measured on AgAlS2 (chalcopyrite, I-42d): refractive index 2.3."], "ground_state": {"method": "r²SCAN", "program": "dft", "energy_above_hull_meV_per_atom": 74, "magnetic_order": "none"}, "notes_on_the_results": {"notes": ["Of the 18.3 that the ions add to the mean permittivity, 12.7 comes from the vibration at 34 cm⁻¹ (kinetic energy 46% Ag, 41% S and 14% Al), 2.86 from that at 318 cm⁻¹ (63% Al and 37% S) and 2.01 from that at 177 cm⁻¹ (90% S and 10% Al). The polar vibrations' mean frequency, weighted by what each adds and taken over inverse squares, is 41 cm⁻¹.", "The lowest optical vibration's kinetic energy is 46% Ag, 41% S and 14% Al, and the highest one's 59% Al and 41% S.", "The remaining notes are on the crystal's structure and ground state.", "The crystal lies 74 meV per atom above another structure of this formula, a measured one (COD 1509153) in space group I-42d."]}, "run_times": {"this_property": ["r²SCAN DFPT Γ-point phonons, permittivity and Born charges with their ground state (4 atoms, 243 k-points, 400-point k-mesh for the field's response in a reduced basis): 80 s on 4 vCPUs (AMD EPYC).", "r²SCAN DFPT Γ-point phonons with their ground state (4 atoms, 972 k-points): 29 s on 16 vCPUs (AMD EPYC).", "Together these used 13 vCPU-minutes."]}}